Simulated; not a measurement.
{"formula": "RbEuI3", "space_group": "Cmcm", "property": "band gap", "method": {"name": "HSE06, without phonons or spin–orbit coupling, but for the values that name the coupling", "program": "our DFT code", "known_error": "In our tests on three rock-salt chalcogenides of divalent europium, HSE06's gap was 1 to 1.5 eV narrower than the measured one, and we have no test on its other compounds."}, "notes": ["With divalent europium this gap depends on the code: VASP's is usually about 0.3 eV narrower than our DFT code's.", "That is with the moments along c, and is only an estimate, since a magnet's band edges may be other states in the two methods.", "Coordinates of k are in the reciprocal axes of the conventional cell.", "The remaining notes are on the crystal's structure and ground state.", "r²SCAN can make the volume of a compound of divalent Eu 5% too small.", "r²SCAN puts europium's filled 4f states too high, so the real gap may be much wider than r²SCAN's.", "r²SCAN+rVV10 can choose the wrong magnetic order, or give one to a crystal that really has none."], "caution": "The crystal's structure or ground state is in some doubt; see the notes after the results.", "values": {"band_gap_eV": 3.14, "gap_type": "direct", "valence_top_at": "zone-boundary point k = (0, 1, 0)", "conduction_bottom_at": "zone-boundary point k = (0, 1, 0)", "least_direct_gap_eV": 3.14, "band_gap_with_spin_orbit_eV": 2.84}, "structure": {"cell": {"a": 4.7, "b": 15.343, "c": 12.032}, "sites": [["Rb", "4c", 0, 0.2507, 0.25], ["Eu", "4a", 0, 0, 0], ["I", "4c", 0, 0.9303, 0.25], ["I", "8f", 0, 0.3603, 0.5551]], "relaxed_in": "r²SCAN+rVV10", "starting_structure": "a calculated one, made by putting other elements into a structure from the Materials Project or the Crystallography Open Database and relaxing it with the learned potential PET-OMat"}, "ground_state": {"method": "r²SCAN+rVV10", "program": "our DFT code", "energy_above_hull_meV_per_atom": 0, "band_gap_eV": 1.06, "band_gap_with_spin_orbit_eV": 0.77, "magnetic_order": "ferromagnetic", "kind_of_order_is_decided_in_this_method": false}, "notes_on_the_results": {"notes": ["Both edges belong to the majority spin.", "The valence bands are as high at Γ, to within 0.01 eV.", "The gap with spin–orbit coupling is HSE06's, less the 0.30 eV that the coupling takes from the gap in r²SCAN+rVV10 on this structure.", "The remaining notes are on the crystal's structure and ground state.", "The magnetic order is undecided, since the lowest states are too close to rank with confidence.", "The gap depends on the order: in r²SCAN+rVV10 and on the same k-points, another state, with opposed spins and no net moment, has a gap that is 0.12 eV wider."]}, "run_times": {"this_property": ["Our DFT code, HSE06 single point with band energies (10 atoms, 24 k-points, bands at 3 k-points, spin-polarised): 77 s on 16 vCPUs (Intel Xeon)."]}}